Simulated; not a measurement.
{"formula": "NH4AgMoS4", "space_group": "I-4", "property": "electric field gradients and quadrupole couplings", "method": {"name": "r²SCAN+rVV10", "program": "dft", "known_error": "In our tests on 74 crystals, 83 quadrupole couplings of various elements lay typically 10% from the measured ones, and within 25% four times in five, though small ones can be far off."}, "notes": ["The gradients are for atoms at rest. Vzz is the tensor's principal value of largest size. A coupling is the size of eQVzz/h, for the isotope's tabulated quadrupole moment Q (Stone, IAEA, INDC(NDS)-0833, 2021).", "Our tests had no ²H, and no ¹⁴N in a molecule. Where water or a CH₃, NH₃ or NH₄ group turns, a measured coupling is an average, and can be far smaller.", "The remaining notes are on the crystal's structure and ground state.", "r²SCAN+rVV10 puts Cu's and Ag's filled d levels too high, so such a compound's gap is typically 0.6 to 1.1 eV too narrow, and can close."], "caution": "Some of these results are doubtful; see the notes after them.", "structure": {"cell": {"a": 7.889, "c": 5.778}, "sites": [["Ag", "2a", 0, 0, 0], ["Mo", "2b", 0, 0, 0.5], ["N", "2c", 0, 0.5, 0.25], ["H", "8g", 0.0444, 0.4022, 0.3506], ["S", "8g", 0.121, 0.7976, 0.7069]], "relaxed_in": "r²SCAN+rVV10", "starting_structure": "a calculated one from the Materials Project"}, "values": {"sites": {"Ag": {"Vzz_1e21_V_per_m2": -5.67, "asymmetry": 0.0}, "Mo": {"Vzz_1e21_V_per_m2": 1.82, "asymmetry": 0.0, "isotope": "95Mo", "quadrupole_coupling_size_MHz": 0.971, "highest_NQR_line_MHz": 0.291}, "N": {"Vzz_1e21_V_per_m2": 0.01, "asymmetry": 0.0, "Vzz_axis": "along c", "isotope": "14N", "quadrupole_coupling_size_MHz": 0.005, "highest_NQR_line_MHz": 0.0037}, "H": {"Vzz_1e21_V_per_m2": 3.05, "asymmetry": 0.01, "isotope": "2H", "quadrupole_coupling_size_MHz": 0.21, "highest_NQR_line_MHz": 0.159}, "S": {"Vzz_1e21_V_per_m2": 4.0, "asymmetry": 0.98, "isotope": "33S", "quadrupole_coupling_size_MHz": 6.71, "highest_NQR_line_MHz": 3.86}}}, "ground_state": {"method": "r²SCAN+rVV10", "program": "dft", "energy_above_hull_meV_per_atom": 56, "magnetic_order": "none"}, "notes_on_the_results": {"notes": ["By Löwdin's projections, N's p orbital along the axis of Vzz holds 1.40 electrons, and the two across it 1.40 each on average. These counts move charge from anions to cations, so they compare only between sites with like neighbours, and to about 0.03 electron. In our tests an imbalance of under 0.2 electron followed the gradient poorly.", "Where the asymmetry is near 1, Vzz's sign and axis say little."]}, "run_times": {"this_property": ["r²SCAN+rVV10 single point with electric field gradients (11 atoms, 256 k-points): 23 s on 4 vCPUs (AMD EPYC).", "r²SCAN+rVV10 single point (11 atoms, 256 k-points): 33 s on 4 vCPUs (AMD EPYC).", "Together these used 3.7 vCPU-minutes."]}}